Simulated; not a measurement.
{"formula": "AgPd2F5", "space_group": "C2/m", "property": "Bader charges", "method": {"name": "r²SCAN, with Bader's analysis of the density", "program": "our DFT code", "known_error": "In our tests on over 100 crystals, our DFT code's and VASP's mean charges of an element differed by 0.01 e in the median, and by about 0.3 e at most, in perchlorates, where our DFT code's match a calculation with all the electrons."}, "notes": ["Sites are numbered by element in the order of the structure's list, and are given only where an element's atoms differ by 0.05 e or more.", "A Bader charge is not an oxidation state: in a salt it's usually smaller, and in an alloy it also counts how the atoms share the space.", "Our own script averages the atoms' charges, and gives any maximum of the density on a bond between two like atoms of a non-metal or metalloid to those atoms.", "The remaining notes are on the crystal's structure and ground state.", "r²SCAN can choose the wrong magnetic order, or give one to a crystal that really has none."], "caution": "The crystal's structure or ground state is in some doubt; see the notes after the results.", "values": {"mean_charges_e": {"Ag": 0.84, "Pd": 1.19, "F": -0.64}, "charges_of_unlike_sites_e": {"Pd1": 1.08, "Pd2": 1.11, "Pd3": 1.29, "F1": -0.68, "F2": -0.63, "F3": -0.64}, "mean_basin_volumes_Å3": {"Ag": 21.1, "Pd": 15.2, "F": 12.6}}, "structure": {"cell": {"a": 11.661, "b": 7.066, "c": 6.093, "beta": 114.2}, "sites": [["Ag", "4i", 0.4157, 0, 0.6427], ["Pd", "2a", 0, 0, 0], ["Pd", "2c", 0, 0, 0.5], ["Pd", "4e", 0.25, 0.25, 0], ["F", "4i", 0.3636, 0, 0.0794], ["F", "8j", 0.1232, 0.197, 0.174], ["F", "8j", 0.1259, 0.2049, 0.6239]], "relaxed_in": "r²SCAN", "starting_structure": "a calculated one, made by putting other elements into a structure from the Materials Project or the Crystallography Open Database and relaxing it with the learned potential PET-OMat"}, "ground_state": {"method": "r²SCAN", "program": "our DFT code", "energy_above_hull_meV_per_atom": 56, "magnetic_order": "antiferromagnetic"}, "notes_on_the_results": {"notes": ["The remaining notes are on the crystal's structure and ground state.", "The crystal's relaxation began in space group Imma with 16 atoms in the primitive cell, and didn't keep that symmetry.", "Without a U, the gap in r²SCAN of a compound with moments on an open d shell can be several times too narrow."]}, "run_times": {"this_property": ["Our DFT code, r²SCAN single point with Bader charges (32 atoms, 108 k-points, spin-polarised): 47 s on 16 vCPUs (AMD EPYC)."]}}